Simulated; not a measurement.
{"formula": "NiPt2", "space_group": "Cmcm", "property": "Bader charges", "method": {"name": "r²SCAN, with Bader's analysis of the density", "program": "our DFT code", "known_error": "In our tests on over 100 crystals, our DFT code's and VASP's mean charges of an element differed by 0.01 e in the median, and by about 0.3 e at most, in perchlorates, where our DFT code's match a calculation with all the electrons."}, "notes": ["Sites are numbered by element in the order of the structure's list, and are given only where an element's atoms differ by 0.05 e or more.", "A Bader charge is not an oxidation state: in a salt it's usually smaller, and in an alloy it also counts how the atoms share the space.", "Our own script averages the atoms' charges, and gives any maximum of the density on a bond between two like atoms of a non-metal or metalloid to those atoms.", "Electrons between the atoms, as in an electride, count as an atom's unless the density has a maximum there.", "The values leave out spin–orbit coupling.", "The remaining notes are on the crystal's structure and ground state.", "r²SCAN can give a metal moments that are too large, or that the real one lacks, and can choose the wrong order."], "caution": "The crystal's structure or ground state is in some doubt; see the notes after the results.", "values": {"mean_charges_e": {"Ni": 0.49, "Pt": -0.24}, "charges_of_unlike_sites_e": {"Pt1": -0.28, "Pt2": -0.2}, "mean_basin_volumes_Å3": {"Ni": 10.0, "Pt": 15.9}}, "structure": {"cell": {"a": 3.718, "b": 11.616, "c": 3.877}, "sites": [["Ni", "4c", 0, 0.0816, 0.25], ["Pt", "4c", 0, 0.4218, 0.25], ["Pt", "4c", 0, 0.7432, 0.25]], "relaxed_in": "r²SCAN", "starting_structure": "a calculated one from the Alexandria database"}, "ground_state": {"method": "r²SCAN", "program": "our DFT code", "energy_above_hull_meV_per_atom": 28, "magnetic_order": "ferromagnetic"}, "notes_on_the_results": {"notes": ["The remaining notes are on the crystal's structure and ground state.", "The crystal lies 28 meV per atom above another structure of this formula, one from Alexandria in space group I4/mmm."]}, "run_times": {"this_property": ["Our DFT code, r²SCAN single point with Bader charges (6 atoms, 972 k-points, spin-polarised): 66 s on 4 vCPUs (AMD EPYC)."]}}